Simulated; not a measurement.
{"formula": "BaAgScS3", "space_group": "Pnma", "property": "point defect", "of": {"defect": "Ag on Ba's site"}, "method": {"name": "r²SCAN supercell at one k-point, searched from several starting structures in PBEsol, corrected for its size, and set against HSE06's band edges", "program": "VASP 6.6.1, with our DFT code for the band edges and the permittivity, and pydefect 0.10.1 for the correction"}, "notes": ["Charges from +3 to −3 were calculated, in a supercell of 72 atoms whose images lie 10.1 Å apart. There, at one mean-value k-point, away from Γ, VASP relaxed 24 defect structures with PBEsol, and then, with r²SCAN, the best at each charge that the defect held. A relaxation stops, often at its first step in the second functional, once it is predicted to gain under 4 meV more in the first or 8 meV in the second, and that gain is counted. One that runs out of steps may have up to 50 meV left. The size correction (after Kumagai and Oba) uses a static permittivity of 13 to 20 by axis.", "Where Ag has a partly filled d or f shell, its levels are less sure, since r²SCAN misplaces such a shell.", "Only the nearest neighbours are listed, so longer bonds may be left out.", "The remaining notes are on the crystal's structure and ground state.", "r²SCAN puts Cu's and Ag's filled d levels too high, so such a compound's gap is typically 0.6 to 1.1 eV too narrow, and can close."], "caution": "Some of these results are doubtful; see the notes after them.", "structure": {"cell": {"a": 13.721, "b": 4.006, "c": 10.132}, "sites": [["Ag", "4c", 0.0047, 0.25, 0.0959], ["Ba", "4c", 0.2651, 0.25, 0.5464], ["Sc", "4c", 0.4837, 0.25, 0.838], ["S", "4c", 0.1073, 0.25, 0.8612], ["S", "4c", 0.136, 0.25, 0.2666], ["S", "4c", 0.4097, 0.25, 0.0684]], "relaxed_in": "r²SCAN", "starting_structure": "a calculated one from the Open Quantum Materials Database"}, "values": {"host_band_gap_eV": 1.88, "stable_charges": [0, -1], "transition_levels": [{"charges": "0/-1", "above_valence_band_eV": 0.04, "below_conduction_band_eV": 1.85, "kind": "shallow acceptor"}], "formation_energy_with_fermi_level_at_valence_band_top_eV": {"+1": 1.71, "0": 1.2, "-1": 1.24}, "formation_energy_with_fermi_level_in_mid_gap_eV": 0.3, "growth_for_these_energies": {"favours_the_defect": "most", "chemical_potentials_from_elements_at_0_K_eV": {"Ag": -0.17, "Ba": -4.89}, "in_equilibrium_with": ["the phases into which the crystal would decompose, in its place", "solid BaAg₂S₂ from our own calculations", "solid Ba₃Sc₂S₆ from our own calculations", "solid BaAgSc₃S₆ from the Materials Project", "solid Ba₂Ag₈S₇ from the Materials Project"]}, "opposite_growth": {"chemical_potentials_from_elements_at_0_K_eV": {"Ag": 0.0, "Ba": -4.56}, "in_equilibrium_with": ["the phases into which the crystal would decompose, in its place", "elemental Ag", "solid BaAg₂S₂ from our own calculations", "solid Ba₃Sc₂S₆ from our own calculations", "solid BaAgSc₃S₆ from the Materials Project"], "adds_to_formation_energy_eV": 0.17}}, "ground_state": {"method": "r²SCAN", "program": "our DFT code", "energy_above_hull_meV_per_atom": 22, "magnetic_order": "none"}, "notes_on_the_results": {"notes": ["Aligned by the mean electrostatic potential, HSE06's valence-band top lies 0.40 eV below r²SCAN's, and its conduction-band bottom 0.23 eV above r²SCAN's, whose gap is 1.26 eV with the supercell's settings. Unless it is said below, a deep level stays put while those edges move, so its depth changes by that edge's shift.", "The level (0/−1) is shallow: no deeper state of its hole was found by a search that began in PBEsol, and a hydrogen-like model with a calculated band mass of 0.74 free-electron masses binds it by roughly 0.035 eV. No positive state was found to be stable in the gap (though the crossing (+1/−1) lies only 0.23 eV inside the valence band).", "At a charge of −1, it has 5 S at 2.59 to 3.28 Å, where Ba had 7 S at 3.13 to 3.34 Å and 3 Ag at 3.59 to 3.77 Å (of which 3 Ag are now 4.03 to 4.64 Å away and 3 S are now 4.67 to 4.81 Å away), and lies 1.7 Å off the site.", "At a charge of +1 it or the atoms near it can rearrange, but the best such structure that was found misses being stable by 0.50 eV where it comes nearest: it has 5 S at 2.70 to 3.27 Å and 3 Ag at 2.94 to 3.13 Å, where Ba had 7 S at 3.13 to 3.34 Å and 3 Ag at 3.59 to 3.77 Å (of which 2 S are now 3.74 to 4.00 Å away), and lies 0.9 Å off the site, and one S atom has moved 1.5 Å towards the defect's site, and two S have formed a bond of 2.12 Å.", "These energies put the crystal 22 meV per atom above its competing phases of other formulas, which is within the functional's error, so it is taken as level with them, which narrows the chemical potentials' range or fixes them.", "With the Fermi level at the valence-band top, the formation energy is 2.20 eV at a charge of +3 and 1.74 eV at +2. By these runs those charges are never stable, and in a larger cell the defect may not keep them.", "With the Fermi level less than 0.64 eV below the conduction-band bottom its energy is below zero, so it would form until it had pushed the Fermi level back."], "on_the_method": {"known_error": "This sort of defect wasn't checked systematically, but donors' levels deeper than 0.1 eV were 0.4 eV from measured ones on average, and anion vacancies' 0.6 eV; formation energies were 0.5 eV off for Schottky and Frenkel pairs, nearly all in halides, and a like calculation of neutral oxygen vacancies was 0.8 eV off."}}, "run_times": {"this_property": ["Our DFT code, r²SCAN single point (24 atoms, 20 k-points): 15 s on 4 vCPUs (Intel Xeon).", "Our DFT code, HSE06 single point (24 atoms, 32 k-points): 2.3 min on 32 vCPUs (Intel Xeon).", "Our DFT code, r²SCAN single point with band energies (24 atoms, 63 k-points, bands at 4 k-points): 12 s on 16 vCPUs (Intel Xeon).", "Our DFT code, r²SCAN DFPT Γ-point phonons, permittivity and Born charges with their ground state (24 atoms, 48 k-points, further k-points of its own for the field's response): 4.8 min on 16 vCPUs (Intel Xeon).", "pydefect, finite-size charge corrections, 27 runs: 1 to 4 s each on 4 vCPUs (AMD EPYC), summing to 56 s.", "Its runs, timed or not, include those on the perfect crystal, and any on an element, but not those behind its hull of competing phases."]}}